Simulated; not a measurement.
{"property": "capture of carriers at a defect's level", "host": "β-Si₃N₄", "formula": "Si3N4", "space_group": "P6_3/m", "defect": "an interstitial N", "symbol": "N_i", "level": "(0/-1)", "method": "Every value is calculated by DFT, and not measured, in our plane-wave PAW DFT code. Each is under its method's name: the screened hybrid HSE06; DD-r²SCAN, which is r²SCAN with a share of 1/ε∞ = 0.248 of unscreened exact exchange; the middle-range hybrid HISS; or plain r²SCAN, whose gap is too narrow. The cell has 168 sites, on r²SCAN's lattice, with one mean-value k-point and smooth cutoffs centred on 480 eV (HSE06 and HISS) and 510 eV (DD-r²SCAN and r²SCAN). Each charge's start came from a search of many sites, shapes and spins in r²SCAN and HSE06. HSE06 relaxed those starts. To find two states that a downhill path joins, one charge's structure is then given the other charge and relaxed. Each method relaxed both states at those spins, and followed each along the line through the minima, with closed shells kept unpolarised. Lower electronic states were searched for at both minima's structures, and not at the other points. The points take a looser SCF tolerance than the default, which moved a test's energy by under 0.2 meV. Where the carrier leaves its orbital on the defect, the difference of the two curves is extended as a straight line. Levels have Kumagai and Oba's correction (Phys. Rev. B 89, 195205), and count from that method's own band edges. The ions beyond the cell are added, as a second vibration that a point charge displaces, to the relaxation energies, Huang–Rhys factors, light, barriers and cross-sections. Cross-sections follow Alkauskas, Yan and Van de Walle (Phys. Rev. B 90, 075202), on each method's anharmonic curves. All take HSE06's electron–phonon coupling with the bands within 26 meV of the edge, uncorrected for the cell's charge, and a point charge's Sommerfeld factor at HSE06's harmonic mean mass. That analysis is by our own code. There is no spin–orbit coupling, dispersion term, vibrational entropy or narrowing of the gap by vibrations.", "lab_check": {"result": "This kind missed most of the marks that were set before it was compared with measurements. Only its levels passed. The figures are HSE06's, mostly for Si, Ge and GaN, and no gate oxide or silicon nitride was checked.", "levels": "Passed in HSE06 and DD-r²SCAN, and missed in the other two. 55 of 57 were found, and missed by 0.13 eV on average (10% of the gap), and by up to 0.67. DD-r²SCAN's missed by 0.13, HISS's by 0.18 and r²SCAN's by 0.28. Differences within a host missed by 0.14 eV, which is 90% of their mean size, though those over 0.2 eV had the right sign in 93% of pairs. The only three in oxides (Ga₂O₃ and ZnO) were all about 0.4 eV too shallow (34 to 71% of their depth). HSE06's gaps of GaN and AlN are 8% too narrow, and the other hybrids' 5 to 16% too wide. Oxides' gaps may be further off.", "relaxation_energies": "Missed. 20 were too large by 0.17 eV on average (53% of the measured mean), as an offset and not a factor, and the other hybrids' were larger still. In GaN about 0.07 eV of that comes from how the measured ones are defined. Changes within a host were good to 28%, and those over 0.1 eV had the right sign in 96% of pairs. Ten phonon energies were 37% too low, largely as they leave out the ions beyond the cell.", "light": "Missed. All 16 energies were too low, by 0.45 eV on average (17%; DD-r²SCAN's missed by 12% and HISS's by 11%) and by up to 1.3 in ZnO, though changes over 0.2 eV within a host all had the right sign. Ten widths in GaN were within 11% on average, but their order was unreliable.", "cross_sections": "Missed badly. 30 of 44 got a value. The 16 that release under three times their relaxation energy were off by a median factor of 10, and by up to 10⁵. The other 14 were off by a median factor of about 6,000, and by up to 10¹⁰ or more, nearly all too low, as were all 7 at attractive centres.", "barriers": "Missed. The cross-sections' own had a value for only 11, which missed by 0.02 eV on average, or as much as their size. Of the 16 classical barriers on the curves, 8 were under 0.1 eV, and the rest were 0.12 to 2.3 eV. So a high barrier or a small cross-section here doesn't show that the real capture is slow."}, "known_error": "A random sample, of 69 levels of 25 defects, was repeated in HSE06 in a cell about twice as large, at one k-point. In gaps over 2 eV the levels moved by 0.3% of the gap on average, the relaxation energies by 1.5% of their mean and the barriers by 5% of theirs. In narrower gaps those were 1.3%, 7% and 27%, the last mostly in a few cases. Cross-sections typically moved under twofold, but at worst by over 10⁵ (in Ge). By the later, fuller set of those repeats, about one in nine distances between the minima, and one in seven Huang–Rhys factors, moved by 10% or more. Searching 26 crossings in all coordinates changed their barriers by about 20% of their mean, and lowered 5 by over 0.1 eV. In a small cell, VASP's HSE06 repeated 172 sums of the two relaxation energies to 0.3% of their mean in the wider gaps, and to 0.5% in the narrower. In one more it ended in another electronic state, and was 55% higher. A barrier that rests on an extended curve is rough. Searching 47 defects again, with three times the random moves, found a state that was over 0.1 eV lower at 5 of their 154 stable charges (3%), all in oxides.", "definitions": "Q is the mass-weighted distance along the straight line from the higher charge's minimum (x = 0) to the lower's (x = 1). A charge's relaxation energy is its energy at the other's structure above its own minimum. Its phonon energy is from the cell's curvature along Q about that minimum, and its Huang–Rhys factor counts the phonons in its relaxation. A barrier on the curves is the least classical energy at which the two states meet, with the carrier at its band's edge. Tunnelling or a crossing off the line can make a real activation energy far lower, and a repulsive centre's field adds to it. Marcus's is (released − λ)²/4λ, for the mean relaxation energy λ, where the two are within twofold. A capture is inverted if it releases more than the final charge's relaxation energy. Light's energies are vertical ones, between the level and that band's edge. They're given where they lie in the gap and both charges keep the carrier on the defect, and don't show that it glows. A width is at half height, for a Gaussian. It takes one vibration along the line for all those in the cell, and so is narrower than they would give wherever soft and stiff ones both take part. A cross-section is for direct capture by many phonons alone, into one final structure, and is the coefficient over √(3kT/m), with the density-of-states mass. It leaves out capture through excited or hydrogen-like states, other vibrations, Auger capture and light, so a real one can be far larger. The carrier is taken to be in its band, though many oxides trap holes by themselves. A host's atom between the sites, with an empty site beside it, has sometimes just swung aside by about 1 Å, with its bonds whole. A small v is a vacancy.", "band_gap_eV": {"HSE06": 5.77, "DD-r²SCAN": 6.95, "HISS": 6.62, "r²SCAN": 4.99}, "level_above_valence_band_eV": {"HSE06": 2.84, "DD-r²SCAN": 3.45, "HISS": 3.39, "r²SCAN": 2.23}, "distance_between_the_minima_u½Å": {"HSE06": 1.1, "DD-r²SCAN": 1.06, "HISS": 1.02, "r²SCAN": 1.13}, "longest_move_of_an_atom_Å": {"HSE06": 0.14, "DD-r²SCAN": 0.13, "HISS": 0.13, "r²SCAN": 0.14}, "part_of_each_relaxation_energy_from_ions_beyond_the_cell_eV": 0.21, "states": [{"charge": 0, "net_spin_μB": 1, "structure_in_HSE06": "One N lies 0.78 Å from a 3-fold site of N, with 1 N at 1.30 Å and 2 Si at 1.68 to 1.83 Å. Of the host's other atoms, these have drawn apart: Si–N from 1.73 to 2.73 Å.", "relaxation_energy_eV": {"HSE06": 0.99, "DD-r²SCAN": 1.04, "HISS": 1.07, "r²SCAN": 0.95}, "phonon_energy_meV": {"HSE06": 75, "DD-r²SCAN": 81, "HISS": 85, "r²SCAN": 72}, "Huang_Rhys_factor": {"HSE06": 12.0, "DD-r²SCAN": 12.0, "HISS": 12.0, "r²SCAN": 12.0}}, {"charge": -1, "net_spin_μB": 0, "structure_in_HSE06": "One N lies 0.92 Å from a 3-fold site of N, with 1 N at 1.40 Å and 2 Si at 1.61 to 1.78 Å. Of the host's other atoms, these have drawn apart: Si–N from 1.73 to 2.70 Å.", "relaxation_energy_eV": {"HSE06": 0.97, "DD-r²SCAN": 1.02, "HISS": 1.04, "r²SCAN": 0.94}, "phonon_energy_meV": {"HSE06": 72, "DD-r²SCAN": 77, "HISS": 81, "r²SCAN": 68}, "Huang_Rhys_factor": {"HSE06": 12.0, "DD-r²SCAN": 12.0, "HISS": 12.0, "r²SCAN": 12.0}}], "electron_capture": {"reaction": "N_i(0) + e⁻ → N_i(-1)", "centre": "neutral", "energy_released_eV": {"HSE06": 2.92, "DD-r²SCAN": 3.5, "HISS": 3.24, "r²SCAN": 2.76}, "Marcus's_barrier_eV": {"HSE06": 0.96, "DD-r²SCAN": 1.48, "HISS": 1.13, "r²SCAN": 0.87}, "emitted_light_eV": {"HSE06": 1.96, "DD-r²SCAN": 2.48, "HISS": 2.2, "r²SCAN": 1.82}, "its_width_at_0_K_eV": {"HSE06": 0.67, "DD-r²SCAN": 0.7, "HISS": 0.72, "r²SCAN": 0.65}, "absorbed_light_that_frees_the_carrier_eV": {"HSE06": 3.92, "DD-r²SCAN": 4.54, "HISS": 4.3, "r²SCAN": 3.72}, "doubts_on_the_cross_section": "In HSE06 the capture releases over three times its relaxation energy, where one vibration gives far too little, and other routes usually take over. The coupling along the line is very weak, as it is where symmetry forbids it, so other vibrations, or a band just past the edge, may carry the capture.", "direct_multiphonon_cross_section_at_300_K_cm²": {"HSE06": "under 1e-24", "DD-r²SCAN": "under 1e-24", "HISS": "under 1e-24", "r²SCAN": "under 1e-24"}, "in_HSE06": {"coupling_eV_per_u½Å": 0.0002, "coupling_taken_at": "N_i(-1)", "Sommerfeld_factor_at_300_K": 1.0}}, "hole_capture": {"reaction": "N_i(-1) + h⁺ → N_i(0)", "centre": "attractive", "energy_released_eV": {"HSE06": 2.84, "DD-r²SCAN": 3.45, "HISS": 3.39, "r²SCAN": 2.23}, "barrier_rests_on_an_extended_curve_in": "HSE06 and r²SCAN", "Marcus's_barrier_eV": {"HSE06": 0.89, "DD-r²SCAN": 1.42, "HISS": 1.3, "r²SCAN": 0.43}, "emitted_light_eV": {"HSE06": 1.85, "DD-r²SCAN": 2.41, "HISS": 2.32, "r²SCAN": 1.27}, "its_width_at_0_K_eV": {"HSE06": 0.68, "DD-r²SCAN": 0.71, "HISS": 0.73, "r²SCAN": 0.65}, "absorbed_light_that_frees_the_carrier_eV": {"HSE06": 3.81, "DD-r²SCAN": 4.47, "HISS": 4.43, "r²SCAN": 3.16}, "doubts_on_the_cross_section": "An attractive centre often captures much faster through its hydrogen-like states.", "direct_multiphonon_cross_section_at_300_K_cm²": {"HSE06": 1.3e-19, "DD-r²SCAN": 3.2e-22, "HISS": 2.1e-21, "r²SCAN": 3.4e-17}, "its_range_among_the_hybrids_in_decades": 2.6, "in_HSE06": {"coupling_eV_per_u½Å": 0.023, "coupling_taken_at": "N_i(0)", "Sommerfeld_factor_at_300_K": 21.0, "coefficient_at_300_K_cm³_per_s": 1.5e-12, "cross_section_cm²": {"150 K": 1.5e-19, "450 K": 2.4e-19}, "its_activation_energy_near_300_K_eV": 0.02}}, "agreement_between_methods": {"the_level_lies": {"in the gap's lower half": "HSE06, DD-r²SCAN and r²SCAN", "in the gap's upper half": "HISS"}, "the_lower_barrier_on_the_curves_is": {"the hole's": "HSE06, DD-r²SCAN and r²SCAN", "neither, within 0.05 eV or both too high": "HISS"}, "the_electron's_capture_is": {"inverted": "HSE06, DD-r²SCAN, HISS and r²SCAN"}, "the_hole's_capture_is": {"inverted": "HSE06, DD-r²SCAN, HISS and r²SCAN"}, "range_of_λ_among_the_hybrids_as_percent_of_its_mean": 7}, "atoms_in_HSE06": {"orbital_that_takes_the_carrier": "By Löwdin's projections at x = 0.5 and one k-point, which can make like atoms differ, it has 42% on N1 (mostly p) and 35% on N2 (mostly p), and 1% on the half of the atoms that is furthest from the defect.", "bonds_and_near_distances_that_change_most_Å_from_0_to_-1": ["N1–N2 1.305 → 1.405", "Si1–N1 1.680 → 1.613", "Si2–N2 1.747 → 1.683", "Si3–N2 1.703 → 1.645", "Si2–N1 1.825 → 1.780", "Si2–N4 1.756 → 1.789"], "columns": "atom | place at x = 0, in Å from the defect's middle | move to x = 1, in Å | moments at x = 0 and 1, in μB | Bader charges likewise", "nearest_atoms": ["N1 | 0.00 0.00 0.00 | -0.11 0.09 0.00 | 0.39 0.00 | -1.18 -1.53", "N2 | 0.54 -1.19 0.00 | -0.03 0.01 0.00 | 0.33 0.00 | -1.30 -1.64", "Si1 | 0.67 1.54 0.00 | -0.03 -0.02 0.00 | 0.06 0.00 | 3.20 3.20", "Si2 | -1.20 -1.38 0.00 | 0.03 0.03 0.00 | 0.03 0.00 | 3.22 3.22", "N3 | -0.89 2.23 0.00 | 0.02 0.11 0.00 | 0.01 0.00 | -2.39 -2.40", "N4 | -1.12 -3.13 0.00 | 0.00 0.00 0.00 | 0.00 0.00 | -2.39 -2.39"]}, "curves_in_HSE06": {"columns": "x | Q in u½Å | the cell's energy in eV above its own minimum, of N_i(0) | of N_i(-1). Brackets mark a point that the curve leaves out, as one charge's electrons are changing their state there or before it, and a dash one that wasn't obtained.", "points": ["-1.70 | -1.87 | 2.611 | 5.662", "-1.26 | -1.39 | 1.410 | 3.974", "-0.84 | -0.93 | 0.609 | 2.612", "-0.42 | -0.46 | 0.146 | 1.536", "0.00 | 0.00 | 0.000 | 0.761", "0.25 | 0.28 | 0.051 | 0.426", "0.50 | 0.55 | 0.202 | 0.188", "0.75 | 0.83 | 0.448 | 0.047", "1.00 | 1.10 | 0.787 | 0.000", "1.43 | 1.58 | 1.577 | 0.138", "1.90 | 2.10 | 2.708 | 0.597", "2.38 | 2.63 | (4.027) | 1.397", "2.89 | 3.19 | – | 2.597"]}, "host_crystal": {"primitive_cell_Å": ["0.0000 0.0000 -2.9061", "3.8027 -6.5865 0.0000", "-7.6055 0.0000 0.0000"], "supercell_matrix": [[0, 2, 1], [0, 1, -1], [-4, -1, 0]], "nearest_image_Å": 13.2, "means_over_directions_in_r²SCAN": {"optical_permittivity": 4.02, "static_permittivity": 7.75, "mean_longitudinal_optical_phonon_meV": 130}, "masses_of_one_band_and_valley_in_HSE06": {"electron": {"density_of_states": 0.71, "harmonic_mean": 0.47}, "hole": {"density_of_states": 1.0, "harmonic_mean": 0.96}}}, "notes_on_the_results": {"notes_with_values_in_HSE06_unless_they_name_another_method": ["This N_i(-1) lies 0.70 eV above the lowest that was found at that charge, and so is metastable. The level between the two charges' lowest states is at 2.14 eV from the valence band's edge."]}, "run_times": ["HSE06 relaxation and search for lower electronic states in our DFT code, 4 runs (169 atoms): 15 to 20 s each on one H200.", "HSE06 in our DFT code: both charges' relaxations, the points of both curves, and the searches for lower electronic states (169 atoms): 107 s on one H200.", "HSE06 relaxation of the perfect supercell, and band edges in the primitive cell, in our DFT code (168 atoms): 27 s on one H200.", "HSE06 electron–phonon couplings with the band edges in our DFT code (169 atoms): 78 s on one H200.", "DD-r²SCAN in our DFT code: both charges' relaxations, the points of both curves, and the searches for lower electronic states (169 atoms): 138 s on one H200.", "DD-r²SCAN relaxation of the perfect supercell, and band edges in the primitive cell, in our DFT code (168 atoms): 17 s on one H200.", "HISS in our DFT code: both charges' relaxations, the points of both curves, and the searches for lower electronic states (169 atoms): 193 s on one H200.", "HISS relaxation of the perfect supercell, and band edges in the primitive cell, in our DFT code (168 atoms): 37 s on one H200.", "r²SCAN in our DFT code: both charges' relaxations, the points of both curves, and the searches for lower electronic states (169 atoms): 385 s on 32 vCPUs (AMD EPYC).", "r²SCAN relaxation of the perfect supercell, and band edges in the primitive cell, in our DFT code (168 atoms): 12 s on 32 vCPUs (AMD EPYC)."]}